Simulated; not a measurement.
{"material": "amorphous SiO₂/largely crystalline HfO₂ with an oxide layer of 75% Al and 25% Hg", "family": "dipole layers between amorphous silica and largely crystalline hafnia", "design": {"dopant": "Al", "codopant": "Hg", "share": 25}, "added_cations_1e14_per_cm2": {"Al": 5.44, "Hg": 1.81}, "method": "Learned potentials made this structure. NEP89 quenched the two films, and PET-MAD relaxed them, and then, with every mass set to 25 u, melted the middle of the stack at 5000 K, held it at 3200 K for 4.5 ps, cooled it to 1400 K in 9 ps and then to 100 K, and relaxed it. r²SCAN at 500 eV (PAW, Γ point, dipole correction) then relaxed it for up to 12 steps, towards 0.12 eV/Å. Atoms tagged 0 stayed where the potentials put them, and those tagged 2 moved as one body. The undoped stacks' and crystalline oxides' values were calculated beforehand in the DFT code, with the same PAW files. A threshold shift is the vacuum step of a blank, which is the same stack with a layer of HfO₂, less this stack's.", "check_against_measurements": "This method missed its check: for six elements, differences between mean shifts were 0.32 V off, where 0.25 was allowed and predicting no change gives 0.44. That supports a large change's direction, and not its size. The other quantities are unchecked. Measured with Al alone, in other stacks: +40 mV for each 10¹⁴/cm² (Suarez-Segovia et al., IEEE Electron Device Letters), and +0.12 V for 0.56 nm of its oxide (Zheng et al., IEEE Transactions on Electron Devices, 2022). No measured shift was compared for Hg.", "limits": "There is no silicon channel, gate metal or fixed charge, and the layer was put at the interface by hand. The potentials have no explicit long-range electrostatics. PET-MAD's energies favour large dipoles more than r²SCAN's do, so it probably exaggerates differences between layers. The slab's free faces can set its gap. The melt's height is fixed by an assumed volume for each oxide, which the added thickness mostly repeats.", "note": "This is one small glass. Its step scatters from glass to glass by 0.6 to 1.2 V, depending on the layer, so only the mean of many is a prediction. A state's shares are as the DFT code divides it among the atoms, and another division would give other shares.", "zero_of_the_shifts": "The blank only adds HfO₂ to HfO₂, which should shift nothing, yet its vacuum step lies 0.26 ± 0.05 V from that of the stack with no layer, for an unknown cause. So the zero of these shifts is unsure by about that much, and those from the blank were mostly more negative than the measured ones.", "threshold_shift_of_all_cells_V": {"mean": -0.363, "standard_error": 0.088, "cells": 101, "mean_from_the_stack_with_no_layer": -0.082}, "r2SCAN": {"vacuum_step_hafnia_less_silica_eV": -1.26, "slab_gap_eV": 1.829, "highest_filled_state_shares": {"O": 0.94, "Si": 0.0, "Hf": 0.05, "Al": 0.01, "Hg": 0.0}, "lowest_empty_state_shares": {"O": 0.43, "Si": 0.02, "Hf": 0.02, "Al": 0.01, "Hg": 0.52}, "threshold_shift_V": -0.53, "largest_force_left_eV_per_angstrom": 0.081, "dopants": {"Al": {"effective_coordination_number": 4.4, "oxygen_bond_angstrom": 1.805, "share_of_its_oxygens_on_Si": 0.25, "share_of_its_oxygens_on_Hf": 0.8}, "Hg": {"effective_coordination_number": 3.39, "oxygen_bond_angstrom": 2.279, "share_of_its_oxygens_on_Si": 0.86, "share_of_its_oxygens_on_Hf": 0.86}}, "Si_O_Si_bridges": 40, "oxygens_on_one_Si": 16, "O_O_bonds": 0}, "structure_from_the_learned_potentials": {"cell_angstrom": [10.5, 10.5, 29.0], "elements": "O O Si O Si O Si O O O O Si O Si O O Si O O O O O O Si O O O O Si O O O Si Si Si O O Si O O Si O Si O O Si Si O O Si O Si Si O Si Si O O O O O O O O O O O Si O O Si Si Hf O O Hf O Hf Hf O O O O O O Hf O Hf O O O O O Hf Hf O Hf Hf O O Hf Hf O O Hf Hf Hf O O Hf O Hf O O O O O O Hf Hf O O O Hf O Hf O O O O O O O O O O O O Hf O O O Hf Hf O Al O O O O O Al Hg O O Al O Al O Al Hg O Al", "tags": "1110001100010010101011111100111101111010010011000101000010111001101101012222221122122222112122221221112112112121112222121212112111211111211211211111111111111111111", "positions_angstrom": [[4.34, 0.392, 13.107], [2.906, 5.745, 10.19], [0.43, 6.302, 11.07], [10.055, 2.446, 9.224], [4.059, 4.326, 6.274], [10.076, 6.903, 8.065], [8.267, 8.497, 14.467], [8.453, 2.341, 12.738], [9.13, 8.247, 6.187], [6.52, 6.773, 8.028], [8.006, 0.011, 6.119], [5.147, 10.372, 11.809], [5.602, 4.932, 6.208], [1.937, 6.441, 5.966], [0.984, 7.463, 10.034], [5.473, 0.71, 6.856], [9.649, 3.588, 16.153], [7.048, 4.171, 8.26], [6.979, 6.657, 12.029], [9.766, 10.467, 7.972], [8.77, 0.758, 10.548], [5.506, 7.656, 10.06], [4.36, 10.404, 10.364], [3.952, 1.324, 9.637], [4.896, 4.315, 9.915], [9.555, 6.789, 11.762], [3.003, 5.303, 5.428], [2.064, 6.485, 7.591], [7.741, 1.706, 11.404], [3.721, 7.144, 17.459], [2.043, 3.494, 9.317], [4.425, 6.508, 12.407], [3.913, 1.186, 6.7], [8.252, 7.671, 11.687], [6.17, 3.409, 9.436], [6.462, 0.791, 11.689], [1.41, 6.139, 12.326], [9.46, 9.825, 6.482], [7.232, 3.084, 10.641], [7.665, 1.368, 8.313], [1.809, 9.397, 6.223], [8.037, 8.133, 10.135], [6.841, 5.403, 7.205], [6.835, 9.361, 8.232], [8.238, 8.835, 12.843], [0.603, 3.415, 10.057], [6.793, 7.977, 9.087], [0.389, 10.054, 5.698], [3.007, 0.001, 5.99], [5.517, 7.378, 11.663], [3.948, 2.685, 5.981], [3.347, 4.513, 9.315], [1.074, 7.456, 8.426], [0.328, 6.162, 5.661], [9.141, 1.09, 8.988], [9.542, 6.713, 6.539], [2.235, 1.862, 13.598], [3.537, 4.511, 7.754], [5.342, 2.032, 9.166], [4.197, 1.448, 15.6], [0.026, 4.921, 10.261], [3.166, 1.264, 8.146], [1.465, 8.93, 7.786], [0.98, 2.895, 11.566], [5.544, 8.877, 12.251], [2.218, 7.992, 5.461], [3.34, 2.058, 10.985], [4.89, 0.31, 14.639], [8.254, 5.712, 6.425], [3.264, 4.089, 12.733], [6.946, 0.243, 7.362], [2.446, 2.646, 12.242], [9.823, 8.798, 23.135], [2.82, 2.301, 21.566], [8.068, 4.705, 23.562], [8.072, 0.891, 22.047], [9.818, 2.303, 21.563], [4.57, 0.891, 22.05], [6.197, 2.4, 16.098], [9.871, 8.608, 17.492], [2.82, 7.549, 21.55], [1.071, 9.943, 23.567], [7.004, 7.585, 14.934], [8.074, 9.947, 23.568], [9.822, 5.022, 21.747], [6.322, 8.8, 23.139], [6.32, 10.276, 21.757], [1.073, 6.136, 22.03], [4.606, 8.86, 19.538], [8.055, 1.22, 19.968], [4.568, 9.946, 23.572], [8.067, 6.45, 19.999], [9.826, 7.549, 21.547], [2.822, 3.554, 23.148], [6.321, 3.558, 23.143], [8.069, 2.261, 23.519], [2.929, 2.612, 19.515], [9.82, 3.555, 23.145], [9.823, 10.276, 21.751], [8.093, 8.921, 19.4], [5.298, 7.701, 16.026], [6.262, 7.755, 19.395], [4.573, 2.259, 23.523], [1.371, 8.871, 19.105], [6.231, 2.213, 19.413], [1.072, 0.89, 22.045], [9.77, 2.393, 19.427], [8.371, 9.806, 15.488], [1.071, 7.5, 23.505], [9.816, 7.679, 19.355], [1.072, 4.699, 23.563], [10.126, 6.775, 16.254], [6.722, 1.042, 17.647], [4.52, 1.185, 19.88], [6.321, 5.022, 21.742], [8.074, 7.507, 23.501], [6.317, 2.302, 21.563], [2.823, 5.019, 21.749], [3.057, 7.74, 19.358], [8.072, 6.14, 22.028], [4.637, 9.316, 15.224], [4.573, 4.703, 23.564], [2.313, 1.754, 17.769], [2.821, 8.798, 23.138], [0.999, 1.085, 19.891], [8.065, 10.005, 17.66], [1.067, 2.256, 23.52], [4.564, 6.319, 19.91], [3.036, 4.661, 18.235], [10.281, 3.743, 17.679], [6.323, 7.552, 21.549], [0.987, 6.332, 19.693], [5.677, 3.778, 14.543], [1.321, 5.992, 16.932], [1.429, 0.087, 16.075], [6.408, 0.862, 14.739], [4.575, 7.506, 23.501], [6.48, 8.573, 17.468], [2.135, 1.901, 15.62], [2.821, 10.274, 21.754], [9.685, 0.864, 17.944], [6.291, 5.902, 18.186], [4.572, 6.138, 22.028], [1.04, 0.057, 18.006], [9.682, 7.748, 14.645], [3.006, 5.703, 11.905], [0.118, 2.544, 15.369], [8.007, 3.635, 19.218], [9.531, 5.044, 15.449], [5.529, 3.418, 17.705], [4.194, 6.043, 15.26], [4.829, 4.886, 18.753], [7.375, 4.3, 13.259], [4.691, 3.65, 19.98], [2.863, 3.966, 15.61], [7.885, 5.275, 18.687], [1.085, 3.609, 19.732], [3.019, 5.563, 16.597], [9.222, 6.193, 17.95], [4.062, 4.459, 14.398], [9.067, 1.079, 14.446], [8.131, 2.977, 16.068], [1.134, 4.913, 18.527]]}, "structure_after_r2SCAN": {"cell_angstrom": [10.5, 10.5, 29.0], "elements": "O O Si O Si O Si O O O O Si O Si O O Si O O O O O O Si O O O O Si O O O Si Si Si O O Si O O Si O Si O O Si Si O O Si O Si Si O Si Si O O O O O O O O O O O Si O O Si Si Hf O O Hf O Hf Hf O O O O O O Hf O Hf O O O O O Hf Hf O Hf Hf O O Hf Hf O O Hf Hf Hf O O Hf O Hf O O O O O O Hf Hf O O O Hf O Hf O O O O O O O O O O O O Hf O O O Hf Hf O Al O O O O O Al Hg O O Al O Al O Al Hg O Al", "tags": "1110001100010010101011111100111101111010010011000101000010111001101101012222221122122222112122221221112112112121112222121212112111211111211211211111111111111111111", "positions_angstrom": [[4.169, 0.141, 12.94], [2.904, 5.726, 10.195], [0.458, 6.284, 11.043], [10.055, 2.446, 9.224], [4.059, 4.326, 6.274], [10.076, 6.903, 8.065], [8.086, 8.196, 14.395], [8.354, 2.171, 12.79], [9.13, 8.247, 6.187], [6.52, 6.773, 8.028], [8.006, 0.011, 6.119], [5.128, 10.261, 11.697], [5.602, 4.932, 6.208], [1.937, 6.441, 5.966], [1.011, 7.467, 10.033], [5.473, 0.71, 6.856], [9.469, 3.141, 15.976], [7.048, 4.171, 8.26], [6.985, 6.575, 11.918], [9.766, 10.467, 7.972], [8.743, 0.742, 10.538], [5.487, 7.625, 10.017], [4.396, 10.321, 10.233], [3.974, 1.27, 9.594], [4.9, 4.304, 9.924], [9.577, 6.764, 11.709], [3.003, 5.303, 5.428], [2.064, 6.485, 7.591], [7.683, 1.667, 11.389], [3.53, 6.713, 17.264], [2.057, 3.483, 9.314], [4.426, 6.47, 12.373], [3.913, 1.186, 6.7], [8.245, 7.588, 11.628], [6.177, 3.404, 9.44], [6.381, 0.768, 11.646], [1.412, 6.073, 12.316], [9.46, 9.825, 6.482], [7.233, 3.054, 10.637], [7.665, 1.368, 8.313], [1.809, 9.397, 6.223], [8.051, 8.124, 10.104], [6.841, 5.403, 7.205], [6.835, 9.361, 8.232], [8.187, 8.715, 12.83], [0.602, 3.42, 10.019], [6.793, 7.977, 9.087], [0.389, 10.054, 5.698], [3.007, 0.001, 5.99], [5.532, 7.299, 11.607], [3.948, 2.685, 5.981], [3.357, 4.503, 9.314], [1.074, 7.456, 8.426], [0.328, 6.162, 5.661], [9.141, 1.09, 8.988], [9.542, 6.713, 6.539], [2.165, 1.67, 13.445], [3.537, 4.511, 7.754], [5.342, 2.033, 9.155], [4.02, 1.035, 15.454], [0.049, 4.929, 10.202], [3.166, 1.264, 8.146], [1.465, 8.93, 7.786], [0.924, 2.858, 11.517], [5.618, 8.807, 12.177], [2.218, 7.992, 5.461], [3.298, 1.941, 10.921], [4.676, -0.098, 14.462], [8.254, 5.712, 6.425], [3.215, 3.948, 12.635], [6.946, 0.243, 7.362], [2.383, 2.526, 12.139], [9.588, 8.232, 22.898], [2.585, 1.735, 21.329], [7.834, 4.139, 23.324], [7.837, 0.324, 21.809], [9.583, 1.737, 21.326], [4.336, 0.324, 21.812], [5.979, 1.94, 15.92], [9.726, 8.13, 17.36], [2.585, 6.982, 21.313], [0.836, 9.376, 23.33], [6.793, 7.279, 14.752], [7.84, 9.381, 23.33], [9.587, 4.455, 21.51], [6.087, 8.233, 22.902], [6.085, 9.709, 21.52], [0.838, 5.57, 21.792], [4.422, 8.361, 19.39], [7.827, 0.597, 19.654], [4.333, 9.38, 23.335], [7.854, 5.872, 19.762], [9.592, 6.983, 21.31], [2.587, 2.988, 22.911], [6.086, 2.991, 22.906], [7.834, 1.695, 23.282], [2.722, 2.121, 19.314], [9.585, 2.989, 22.908], [9.588, 9.709, 21.514], [7.868, 8.376, 19.261], [5.08, 7.345, 15.84], [6.032, 7.226, 19.176], [4.338, 1.693, 23.286], [1.298, 8.443, 18.834], [5.986, 1.711, 19.197], [0.836, 0.324, 21.808], [9.593, 1.895, 19.206], [8.244, 9.451, 15.464], [0.836, 6.934, 23.268], [9.518, 7.117, 19.172], [0.837, 4.133, 23.326], [9.949, 6.402, 16.111], [6.458, 0.586, 17.446], [4.28, 0.675, 19.626], [6.086, 4.456, 21.504], [7.839, 6.94, 23.264], [6.082, 1.735, 21.326], [2.588, 4.453, 21.512], [2.864, 7.276, 19.168], [7.837, 5.573, 21.79], [4.348, 8.916, 15.015], [4.338, 4.137, 23.326], [2.07, 1.33, 17.558], [2.586, 8.231, 22.9], [0.75, 0.568, 19.653], [7.845, 9.643, 17.654], [0.832, 1.69, 23.283], [4.356, 5.801, 19.687], [2.818, 4.223, 18.044], [10.068, 3.362, 17.496], [6.088, 6.986, 21.312], [0.718, 5.832, 19.447], [5.601, 3.381, 14.415], [1.119, 5.521, 16.694], [1.293, -0.342, 15.817], [6.216, 0.381, 14.599], [4.34, 6.94, 23.264], [6.258, 8.149, 17.309], [1.949, 1.515, 15.433], [2.586, 9.708, 21.517], [9.508, 0.436, 17.686], [6.061, 5.387, 17.954], [4.337, 5.572, 21.791], [0.852, -0.424, 17.736], [9.43, 7.314, 14.512], [3.013, 5.637, 11.91], [-0.035, 2.152, 15.205], [7.789, 3.104, 19.002], [9.294, 4.604, 15.204], [5.285, 2.934, 17.521], [4.062, 5.653, 15.088], [4.61, 4.383, 18.549], [7.562, 4.179, 13.776], [4.465, 3.154, 19.788], [2.774, 3.56, 15.466], [7.643, 4.733, 18.424], [0.874, 3.116, 19.528], [2.847, 5.159, 16.405], [8.891, 5.743, 17.653], [3.988, 4.065, 14.284], [8.742, 0.641, 14.22], [7.944, 2.558, 15.957], [0.951, 4.422, 18.313]]}, "run_times": ["melt and quench of 2 cells with the learned potential PET-MAD, 64 runs (163 atoms): 2,232 to 5,127 s each on 4 vCPUs (AMD EPYC, Intel Xeon).", "r²SCAN relaxation, 123 runs (163 atoms): 96 to 1,731 s each on 16 vCPUs (AMD EPYC, Intel Xeon).", "HSE06 single point, 3 runs (163 atoms): 412 to 767 s each on 16 vCPUs (AMD EPYC, Intel Xeon)."]}